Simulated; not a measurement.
{"formula": "BaMgO2", "space_group": "P4/nmm", "property": "lattice thermal conductivity", "of": {"temperature_K": 300}, "method": {"name": "harmonic phonons by finite displacements in r²SCAN", "program": "Our DFT code for the forces and phonopy 4.13 for the interpolation, with our own scripts for the force constants and sums", "known_error": "In our tests of r²SCAN, 11 of 136 crystals with a measured structure had an imaginary mode, and in 7 crystals whose lowest mode was at 20i to 73i cm⁻¹, VASP's lay within 9 cm⁻¹ of it."}, "notes": ["Wavevectors q are in the reciprocal axes of the conventional cell.", "The remaining notes are on the crystal's structure and ground state.", "The gap in r²SCAN is typically 20 to 30% too narrow, by our tests."], "structure": {"origin_choice": 2, "cell": {"a": 3.935, "c": 7.799}, "sites": [["Ba", "2c", 0.25, 0.25, 0.3227], ["Mg", "2c", 0.25, 0.25, 0.921], ["O", "2a", 0.75, 0.25, 0], ["O", "2c", 0.25, 0.25, 0.6609]], "relaxed_in": "r²SCAN", "starting_structure": "a calculated one from the Alexandria database"}, "values": {"conductivity_W_per_m_K": null}, "ground_state": {"method": "r²SCAN", "program": "our DFT code", "energy_above_hull_meV_per_atom": 35, "magnetic_order": "none"}, "notes_on_the_results": {"notes": ["No conductivity was calculated, since the Boltzmann equation needs every phonon to be real.", "There are imaginary modes at 1 of the 13 wavevectors that were calculated. The lowest calculated mode is 21i cm⁻¹ at q = (1/8, 1/8, 0). It has 63% of its kinetic energy on Ba, 26% on O and 12% on Mg, and moves the atoms mostly perpendicular to c. O moves furthest. So the crystal would probably distort at 0 K, unless zero-point motion prevents it. Heat can make such a structure stable, which harmonic phonons can't show."]}, "run_times": {"this_property": ["Our DFT code, r²SCAN single point, 25 runs: from 9 s (8 atoms, 128 k-points) to 33 s (16 atoms, 64 k-points) on 4 vCPUs (AMD EPYC), summing to 8.9 min.", "Our DFT code, r²SCAN single point, 26 runs: from 14 s (32 atoms, 32 k-points) to 32 s (64 atoms, 16 k-points) on 16 vCPUs (AMD EPYC), summing to 8.2 min.", "Our DFT code, r²SCAN DFPT permittivity and Born charges with their ground state (8 atoms, 64 k-points, further k-points of its own for the field's response): 19 s on 4 vCPUs (AMD EPYC).", "phonopy, phonon spectrum and thermal properties from given force constants (8 atoms): 2 s on 4 vCPUs (AMD EPYC).", "phonopy, phonon density of states from given force constants (8 atoms): 2 s on 4 vCPUs (AMD EPYC).", "Together these used 2.8 vCPU-hours."]}}